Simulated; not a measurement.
{"formula": "Y3Cu3Sb4", "space_group": "I-43d", "property": "point defect", "of": {"defect": "interstitial Cu"}, "method": {"name": "DD-RSH-CAM supercell at one k-point, with the atoms held where r²SCAN left them after a search in PBEsol, and corrected for its size", "program": "VASP 6.6.1, with our DFT code for the band gap and the permittivities, and pydefect 0.10.1 for the correction"}, "notes": ["Those differ slightly, which adds to the error of any difference between the runs, and can by itself fail a check.", "Where Cu has a partly filled d or f shell, its levels are less sure, since its structures and spins come from semilocal functionals, and a hybrid too can misplace such a shell.", "Only its likeliest places were calculated, so a lower one may have been missed. Only the nearest neighbours are listed, so longer bonds may be left out.", "A shallow level's depth isn't the hybrid's own, since the model takes its mass and permittivity from the study in r²SCAN."], "caution": "Some of these results are doubtful; see the notes after them.", "values": {"host_band_gap_eV": 0.42, "stable_charges": [1, 0], "transition_levels": [{"charges": "+1/0", "above_valence_band_eV": 0.42, "below_conduction_band_eV": 0.0, "kind": "shallow donor"}]}, "structure": {"cell": {"a": 9.569}, "sites": [["Y", "12a", 0.375, 0, 0.25], ["Cu", "12b", 0.875, 0, 0.25], ["Sb", "16c", 0.0782, 0.0782, 0.0782]], "relaxed_in": "r²SCAN", "starting_structure": "a calculated one from the Materials Project"}, "ground_state": {"method": "r²SCAN", "program": "our DFT code", "energy_above_hull_meV_per_atom": 8, "magnetic_order": "none"}, "notes_on_the_results": {"notes": ["Charges from +3 to −1 were calculated, in a supercell of 60 atoms whose images lie 9.6 Å apart. There, at one mean-value k-point, away from Γ, VASP relaxed nine defect structures with PBEsol, and then, with r²SCAN, the best at each charge that the defect held. A relaxation stops, often at its first step in the second functional, once it is predicted to gain under 4 meV more in the first or 8 meV in the second, and that gain is counted. One that runs out of steps may have up to 50 meV left. The size correction (after Kumagai and Oba) uses a static permittivity of 28, from our DFT code's perturbation theory with r²SCAN. That functional gives this crystal a direct gap of only 0.48 eV, so the permittivity is a rough one, from a coarse k-mesh that avoids the points of high symmetry.", "VASP then ran DD-RSH-CAM on two of the defect's structures and on the perfect cell, with the atoms held. Those are the states that were stable in r²SCAN or might become so, with any other spin that lay lowest in PBEsol but that neither of the two could hold, and the hybrid hasn't tested any other charge. The valence-band top is the perfect cell's highest level, moved by r²SCAN's step from its k-point to the true top, and the gap of 0.4 eV is DD-RSH-CAM's by our DFT code. These values leave out spin–orbit coupling, which narrows the ground state's gap by 0.09 eV. DD-RSH-CAM's share of exact exchange falls from 100% at short range to 4% at long range, which is the inverse of the crystal's electronic permittivity, and is half way between at 0.4 Å. In our tests DD-RSH-CAM gives Cu₂O its measured gap, but makes those of CuCl, CuBr and CuI 0.5 to 0.8 eV too wide.", "As the Fermi level rises through the gap, the defect's charge goes from +1 to 0. (+1/0) is shallow: no deeper state of its electron was found, and a hydrogen-like model with a calculated band mass of 0.29 free-electron masses binds it by under 0.01 eV. No negative state was found to be stable in the gap.", "Counting from the valence-band top, the study from r²SCAN's energies, in HSE06's gap of 0.6 eV, has (+1/0) shallow, under 0.01 eV from the conduction-band bottom by a hydrogen-like model.", "At a charge of +1, it has 2 Sb at 2.36 to 2.43 Å, 3 Y at 2.78 to 2.81 Å and 3 Cu at 2.78 to 2.82 Å.", "In DD-RSH-CAM some of the charge is in a band at a charge of 0, so that state is left out.", "These further numbers aren't settled. A state at a charge of 0 isn't counted, since some of the charge is in a band. If it is counted, then by DD-RSH-CAM's own states, at +1 and 0, (+1/0) lies 0.38 eV inside the conduction band. The energy of so spread an electron depends on the cell. At its one k-point, the perfect crystal's lowest empty level lies 0.62 eV above the conduction-band bottom, and the electron gains up to 0.08 eV by exchange with itself.", "The remaining notes are on the crystal's structure and ground state.", "In r²SCAN, a gap as narrow as this crystal's is often half the real one, or less."], "on_the_method": {"known_error": "This sort of defect wasn't checked systematically, but donors' levels deeper than 0.1 eV were 0.4 eV from measured ones on average, and anion vacancies' 0.2 eV."}}, "run_times": {"this_property": ["Our DFT code, r²SCAN DFPT permittivity and Born charges with their ground state (20 atoms, 5×5×5 k-mesh, further k-points of its own for the field's response): 1.7 min on 16 vCPUs (AMD EPYC).", "Our DFT code, RPA@r²SCAN dielectric matrix at one q-point with its ground state (20 atoms, 1 k-point, 1,828 empty bands, 150 eV screening cutoff): 60 s on 16 vCPUs (AMD EPYC).", "Our DFT code, DD-RSH-CAM single point (20 atoms, 32 k-points): 2.7 min on 16 vCPUs (AMD EPYC).", "Our DFT code, DD-RSH-CAM's screened stand-in single point with band energies (20 atoms, 32 k-points, bands at 1 k-point): 3.3 min on 16 vCPUs (AMD EPYC).", "Our DFT code, r²SCAN single point (20 atoms, 3×3×3 k-mesh): 8 s on 4 vCPUs (Intel Xeon 6975P-C).", "Our DFT code, HSE06 single point with band energies (20 atoms, 32 k-points, bands at 1 k-point): 2.5 min on 16 vCPUs (AMD EPYC).", "Our DFT code, r²SCAN single point with band energies (20 atoms, 4×4×4 k-mesh, bands at 4 k-points): 22 s on 4 vCPUs (AMD EPYC).", "Our DFT code, r²SCAN DFPT permittivity and Born charges with their ground state (20 atoms, 3×3×3 k-mesh): 4.9 min on 16 vCPUs (AMD EPYC).", "Our DFT code, r²SCAN DFPT Γ-point phonons with their ground state (20 atoms, 3×3×3 k-mesh): 21 min on 16 vCPUs (AMD EPYC).", "pydefect, finite-size charge corrections, 10 runs: 2 to 3 s each on 4 vCPUs, summing to 23 s.", "Its runs, timed or not, include those on the perfect crystal, and the semilocal search for the defect's structures."]}}